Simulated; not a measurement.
{"formula": "Gd2Ag2SeS3", "space_group": "Cm", "property": "effective masses", "method": {"name": "r²SCAN without spin–orbit coupling or phonons, as the bare bands' conductivity masses, averaged over each edge's carriers at 300 K", "program": "The DFT code and BoltzTraP2 26.3.1", "known_error": "We have no test on magnets, whose masses depend strongly on the functional."}, "notes": ["A carrier's mass is the harmonic mean over directions.", "The distance to the next band is the least at one k-point, among the states within 0.1 eV of the edge.", "Spin–orbit coupling on its heavy atoms can change the masses markedly.", "The moments are held in their order, which a real crystal may have lost at 300 K. Another order, even of nearly the same energy, can halve or double a heavy mass.", "The remaining notes are on the crystal's structure and ground state.", "The gap in r²SCAN is typically 20 to 30% too narrow, by our tests.", "r²SCAN can choose the wrong magnetic order, or give one to a crystal that really has none."], "values": {"electron_mass_mₑ": 0.46, "electron_masses_by_direction_mₑ": {"at 30° from c": 0.36, "at 7° from [101]": 0.42, "along b": 0.7}, "electron_density_of_states_mass_mₑ": 0.44, "effective_density_of_conduction_states_at_300_K_per_cm3": 7.4e+18, "distance_to_the_next_conduction_band_of_its_spin_eV": 0.27, "hole_mass_mₑ": 0.69, "hole_masses_by_direction_mₑ": {"at 20° from [101]": 0.65, "along b": 0.71, "at 23° from [10−1]": 0.72}, "hole_density_of_states_mass_mₑ": 0.67, "effective_density_of_valence_states_at_300_K_per_cm3": 1.4e+19, "distance_to_the_next_valence_band_of_its_spin_eV": 0.44}, "structure": {"cell": {"a": 9.518, "b": 9.276, "c": 4.189, "beta": 90.95}, "sites": [["Ag", "4b", 0, 0.2504, 0], ["Gd", "2a", 0.2549, 0, 0.2551], ["Gd", "2a", 0.7401, 0, 0.7887], ["Se", "2a", 0.9508, 0, 0.2967], ["S", "2a", 0.5471, 0, 0.2756], ["S", "4b", 0.2483, 0.1999, 0.7597]], "relaxed_in": "r²SCAN", "starting_structure": "a calculated one from the Open Quantum Materials Database"}, "ground_state": {"method": "r²SCAN", "program": "dft", "energy_above_hull_meV_per_atom": 24, "magnetic_order": "antiferromagnetic"}, "notes_on_the_results": {"notes": ["The magnetic cell is twice as large as the crystal's primitive cell. That folds the bands, so the next band can be the same one, brought from another wavevector."]}, "run_times": {"this_property": ["r²SCAN single point with band energies, 6 runs (16 atoms, 96 k-points, spin-polarised): from 46 s (bands at 48 k-points) to 4.0 min (bands at 192 k-points) on 16 vCPUs, summing to 12 min.", "BoltzTraP2, band interpolation and Boltzmann transport (16 atoms, 12 bands, 488 irreducible k-points): 17 s on 4 vCPUs (AMD EPYC).", "Together these used 3.3 vCPU-hours."]}}